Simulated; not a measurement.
{"formula": "C12H8F2N2", "space_group": "P2_1/c", "property": "band gap", "method": {"name": "HSE06, without phonons or spin–orbit coupling, but for the values that name the coupling", "program": "dft", "known_error": ""}, "notes": ["Coordinates of k are in the reciprocal axes of the conventional cell."], "structure": {"cell": {"a": 3.747, "b": 5.727, "c": 21.843, "beta": 91.5}, "sites": [["C", "4e", 0.0261, 0.0803, 0.3677], ["C", "4e", 0.0812, 0.1379, 0.4294], ["C", "4e", 0.1343, 0.2317, 0.3222], ["C", "4e", 0.241, 0.149, 0.9454], ["C", "4e", 0.2947, 0.0606, 0.8399], ["C", "4e", 0.3489, -0.004, 0.9006], ["H", "4e", 0.1025, 0.0837, 0.6441], ["H", "4e", 0.0964, 0.1907, 0.2742], ["H", "4e", 0.2741, 0.1066, 0.9933], ["H", "4e", 0.4742, 0.6697, 0.412], ["N", "4e", 0.0368, 0.0254, 0.5275], ["F", "4e", 0.4035, 0.5877, 0.296]], "relaxed_in": "r²SCAN+rVV10", "starting_structure": "a measured one from the Crystallography Open Database"}, "values": {"band_gap_eV": 3.1, "gap_type": "indirect", "valence_top_at": "Γ", "conduction_bottom_at": "zone-boundary point k = (0.5, 0, 0)", "least_direct_gap_eV": 3.14, "least_direct_gap_at": "Γ", "band_gap_with_spin_orbit_eV": 3.1}, "ground_state": {"method": "r²SCAN+rVV10", "program": "dft", "energy_above_hull_meV_per_atom": 378, "band_gap_eV": 2.15, "magnetic_order": "none"}, "notes_on_the_results": {"notes": ["Spin–orbit coupling doesn't change the gap in r²SCAN on this structure, and so is taken not to change HSE06's.", "The remaining notes are on the crystal's structure and ground state.", "Its volume ends 5% smaller than in the measured structure from which it began. The calculation leaves out thermal and zero-point expansion."]}, "run_times": {"this_property": ["HSE06 single point with band energies (48 atoms, 24 k-points, bands at 4 k-points): 32 s on 16 vCPUs (Intel Xeon).", "r²SCAN single point, 2 runs (48 atoms): 6 s (80 k-points) and 9 s (24 k-points) on 16 vCPUs.", "r²SCAN single point with band energies, 4 runs (48 atoms, 24 k-points): from 7 s (bands at 59 k-points) to 11 s (bands at 33 k-points) on 16 vCPUs, summing to 33 s.", "r²SCAN+SOC single point with band energies (48 atoms, 24 k-points, with a search for the band edges over many further k-points): 16 s on 16 vCPUs (Intel Xeon).", "Together these used 26 vCPU-minutes.", "Of these, the runs added for a study of the band edges with spin–orbit coupling (methods run: r²SCAN, r²SCAN+SOC) used 17 vCPU-minutes.", "A calculation may also rest on runs that weren't added for it."]}}